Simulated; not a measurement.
{"formula": "PtTeI2", "space_group": "P2_1/m", "property": "relaxed structure and formation energy", "method": {"name": "r²SCAN+rVV10", "program": "our DFT code", "known_error": "On layered crystals in our tests, it missed measured formation enthalpies by 0.08 eV per atom and volumes by 1.9% on average. Its competing phases and elements may have used any of our builds. Put on one zero, their energies agreed within 0.13 meV per atom in nine of ten, but about one magnetic run in fifty ended in another state."}, "notes": ["The values with spin–orbit coupling rest on a further run, with no atom moved. All the others leave it out. In our tests on six compounds, our DFT code and VASP differed by 0.01 eV per atom on average in the coupling's effect on the formation energy.", "The hull is built from a list of measured and predicted phases of these elements, in the same method. Most of those were relaxed by a learned potential and then loosely by DFT, which in a few left the potential's cell as it was.", "In our tests the cohesive energies of 22 transition metals missed by 0.4 eV per atom on average, and a compound carries its elements' errors in proportion.", "A label such as I1 counts that element's sites, in the structure's order.", "The formation energy is relative to fcc Pt, trigonal Te and solid I₂."], "caution": "Some of these results are doubtful; see the notes after them.", "values": {"formation_energy_eV_per_atom": -0.258, "energy_above_hull_meV_per_atom": 21, "cohesive_energy_eV_per_atom": 3.14, "band_gap_eV": 0.0, "states_at_fermi_level_per_eV_per_atom": 0.02, "unenhanced_sommerfeld_coefficient_mJ_per_K2_per_mol_of_atoms": 0.06, "density_g_per_cm3": 7.85, "volume_Å3_per_atom": 30.48, "magnetic_order": "none", "formation_energy_with_spin_orbit_eV_per_atom": -0.226, "band_gap_with_spin_orbit_eV": 0.0, "states_at_fermi_level_with_spin_orbit_per_eV_per_atom": 0.05, "dimensions_of_bonding": 2, "is_polar": false, "nearest_neighbours_Å": {"Pt–Te": 2.6, "Pt–I": 2.76, "Te–I": 3.17}, "neighbours": {"Pt": "3 Te (1 at 2.60 and 2 at 2.71 Å) and 3 I (1 at 2.76 and 2 at 2.85 Å) [PtTe₃I₃ octahedron, angles 84 to 101°]", "Te": "3 Pt (1 at 2.60 and 2 at 2.71 Å) and 2 I at 3.17 Å", "I1": "2 Te at 3.17 Å (79° apart)", "I2": "3 Pt (1 at 2.76 and 2 at 2.85 Å)"}, "shortest_distances_of_other_pairs_Å": {"Pt–Pt": 3.93}, "lowest_mixture_of_other_formulas": [{"formula": "PtTeI", "space_group": "P4_2/mmc", "share_of_atoms": 0.643, "formation_energy_eV_per_atom": -0.351, "structure_is_by_analogy": true}, {"formula": "PtI4", "space_group": "Pbca", "share_of_atoms": 0.179, "formation_energy_eV_per_atom": -0.167, "structure_is_from": "the Materials Project"}, {"formula": "TeI4", "space_group": "Pnma", "share_of_atoms": 0.179, "formation_energy_eV_per_atom": -0.13, "structure_is_from": "the Materials Project"}], "energy_above_that_mixture_meV_per_atom": 21}, "structure": {"cell": {"a": 6.943, "b": 4.035, "c": 9.452, "beta": 112.93}, "sites": [["Pt", "2e", 0.2353, 0.25, 0.4861], ["Te", "2e", 0.8304, 0.25, 0.3458], ["I", "2e", 0.208, 0.25, 0.9229], ["I", "2e", 0.6527, 0.25, 0.6813]], "relaxed_in": "r²SCAN+rVV10", "before_relaxation": {"source": "a calculated one from the Alexandria database", "space_group": "P2_1/m", "cell": {"a": 7.053, "b": 4.081, "c": 10.105, "beta": 110.14}, "sites": [["Pt", "2e", 0.237, 0.25, 0.4874], ["Te", "2e", 0.8442, 0.25, 0.3585], ["I", "2e", 0.1836, 0.25, 0.8891], ["I", "2e", 0.6393, 0.25, 0.6663]]}}, "notes_on_the_results": {"notes": ["DFT reaches this structure both by itself and after a learned potential has taken the relaxation's first steps. No distortion of lower symmetry was looked for, except any that an order of spins or orbitals brings, so the crystal may be unstable against one.", "The states at the Fermi level are averaged over about 0.1 eV. Its bands overlap so little that this average may be what gives it most of them, so they and the Sommerfeld coefficient are only rough.", "Through its 3 I, Pt shares edges with 2 Pt, and corners with 2 Pt (Pt–I–Pt 90°). That count leaves out Te.", "The strongest bonds, judged by their lengths, form layers, and the shortest contact between those is I–I at 4.02 Å.", "No other structure of this formula was found to lie lower.", "No lower state came from starting with parallel or opposed spins.", "Any gap is under 0.05 eV, as the valence and conduction bands touch or nearly do.", "With spin–orbit coupling it has no gap, as the valence and conduction bands overlap by at least 0.12 eV. Without it there is none, as they touch.", "Its bands, in r²SCAN+rVV10, touch or overlap only slightly, and that functional can close a real gap."]}, "run_times": {"relaxation_and_ground_state": ["The learned potential PET-MAD, first guess at the structure, which DFT may not use (8 atoms): 15 s on 4 vCPUs (Intel Xeon).", "Our DFT code, r²SCAN+rVV10 single point, 9 runs (8 atoms): from 16 s (96 k-points, light settings) to 48 s (192 k-points) on 4 vCPUs (Intel Xeon), summing to 4.7 min.", "Our DFT code, r²SCAN+rVV10 single point, 4 runs (16 atoms, spin-polarised, light settings): from 10 s to 21 s (both of those: 48 k-points) on 16 vCPUs (Intel Xeon), summing to 69 s.", "Our DFT code, r²SCAN+rVV10 relaxation, 4 runs (8 atoms): from 6 s (90 k-points, 6 steps) to 34 s (160 k-points, 6 steps) on 16 vCPUs, summing to 66 s.", "Our DFT code, r²SCAN+rVV10 relaxation, 2 runs (8 atoms, 36 k-points): 47 s (6 steps) and 48 s (9 steps) on 4 vCPUs (Intel Xeon).", "Our DFT code, r²SCAN+rVV10 single point with band energies, 2 runs (8 atoms, 200 k-points): 9 s (bands at 14 k-points) and 23 s (bands at 271 k-points) on 16 vCPUs (Intel Xeon).", "Our DFT code, r²SCAN+rVV10 single point with density of states (8 atoms, 105 k-points, 840-point k-mesh for the density of states): 12 s on 16 vCPUs (Intel Xeon).", "Our DFT code, r²SCAN+rVV10+SOC single point with density of states (8 atoms, 105 k-points, 840-point k-mesh for the density of states): 69 s on 16 vCPUs (Intel Xeon).", "Our DFT code, r²SCAN+rVV10+SOC single point with band energies (8 atoms, 105 k-points, bands at 15 k-points): 27 s on 16 vCPUs (Intel Xeon).", "Together these used 99 vCPU-minutes."]}}